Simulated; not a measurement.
{"formula": "LuGaO3", "space_group": "P6_3/mmc", "property": "band gap", "method": {"name": "HSE06, without phonons or spin–orbit coupling, but for the values that name the coupling", "program": "dft"}, "notes": ["The remaining notes are on the crystal's structure and ground state.", "Another structure of this formula, one from the Materials Project in space group P6_3cm, lies 23 meV per atom below the crystal."], "structure": {"cell": {"a": 3.432, "c": 11.675}, "sites": [["Lu", "2a", 0, 0, 0], ["Ga", "2c", "1/3", "2/3", 0.25], ["O", "2b", 0, 0, 0.25], ["O", "4f", "1/3", "2/3", 0.087]], "relaxed_in": "r²SCAN", "starting_structure": "a calculated one from the Alexandria database"}, "values": {"band_gap_eV": 4.24, "gap_type": "indirect", "valence_top_at": "K", "conduction_bottom_at": "Γ", "least_direct_gap_eV": 4.56, "least_direct_gap_at": "Γ", "band_gap_with_spin_orbit_eV": 4.17}, "ground_state": {"method": "r²SCAN", "program": "dft", "energy_above_hull_meV_per_atom": 36, "band_gap_eV": 3.01, "magnetic_order": "none"}, "notes_on_the_results": {"notes": ["The gap with spin–orbit coupling is HSE06's, less the 0.07 eV that the coupling takes from the gap in r²SCAN on this structure."], "on_the_method": {"known_error": "In our tests on crystals other than halides to which it gave 4 to 6 eV, HSE06 missed 14 measured band gaps by 0.4 eV on average, nearly always too narrow, and 28 edges of absorption by as much, either way."}}, "run_times": {"this_property": ["HSE06 single point with band energies (10 atoms, 72 k-points, bands at 1 k-point): 14 s on 16 vCPUs (AMD EPYC).", "r²SCAN+SOC single point with band energies (10 atoms, 98 k-points, with a search for the band edges over many further k-points): 7 s on 16 vCPUs (AMD EPYC).", "Together these used 5.6 vCPU-minutes.", "Of these, the runs added for a study of the band edges with spin–orbit coupling (methods run: r²SCAN+SOC) used 1.9 vCPU-minutes.", "A calculation may also rest on runs that weren't added for it."]}}